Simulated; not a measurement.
{"material": "amorphous Al₆₅Si₃₅ oxynitride with 37% N", "family": "silicate glasses and oxynitrides", "design": {"base": "Al", "second": "Si", "second_percent": 35, "third": null, "third_percent": 0, "fourth": null, "fourth_percent": 0, "nitrogen": 37}, "nominal_atomic_percent": {"Al": 26.93, "N": 21.67, "O": 36.9, "Si": 14.5}, "method": "One cell of this glass, which learned potentials quenched from the melt and DFT then relaxed. One cell's values scatter about the glass's. Springs kept the hot anions from pairing. So fast a quench leaves more disorder than a real glass has, and the composition may really crystallise or unmix. VASP then calculated the cells in r²SCAN+rVV10 at one k-point, without spin. A learned potential proposes how the ions follow a strain or a field, and directions in which it slides are pinned. That can leave one cell's modulus a fifth too high. The moduli are Voigt's averages, an upper bound. Neighbours are counted within 1.32 times the cation's usual distance to its three nearest anions, and their means are over the cations. The mean bond length averages each kind of bond's median. The formation energy is from the elements' crystals and molecules, with no correction. The electrons' responses are plain r²SCAN's. The spectrum is of independent electrons on a finer mesh, with the empty bands raised by HSE06's shift. Tauc's line is fitted where α is 30,000 to 200,000 per cm, and no gap is given where it ends well below the cells' lowest transitions. The index is at 633 nm, from ε∞ in a finite field, with that spectrum's dispersion.", "check_against_measurements": {"summary": "Against measurements on dense films and bulk glasses of oxides and oxynitrides, this method's mean error, and its root-mean-square error in a change, were: density 1% low and 5% (45 cases); Young's modulus 18% low and 21% (29 cases); index 1% high and 3% (34 cases); dielectric constant κ 3% low and 37% (76 cases); Tauc gap 13% low and 23% (31 cases, and 1 with no value). Over amorphous materials of all sorts, they were 1% high and 2% for 50 bond lengths, and 1% high and 13% for 53 coordination numbers. No formation energy or thermal conductivity was compared.", "properties": {"density": {"bar": "met", "least_change_taken_as_resolved": "12%"}, "Young's modulus": {"bar": "missed, with an error in a change of 21% (23% among films), against a bar of 11% and 64% for predicting no change", "least_change_taken_as_resolved": "26%"}, "refractive index": {"bar": "missed, with an error in a change of 4.1% among films, against a bar of 3.5% and 19% for predicting no change", "least_change_taken_as_resolved": "7%"}, "dielectric constant κ": {"bar": "missed, with an error in a change of 37% (45% among films), against a bar of 15% and 90% for predicting no change", "least_change_taken_as_resolved": "45%"}, "Tauc gap": {"bar": "missed, with an error in a change of 23%, against a bar of 9% and 39% for predicting no change", "least_change_taken_as_resolved": "26%"}, "mean bond length": {"bar": "missed, with an error in a change of 2.7% among films, against a bar of 2% and 22% for predicting no change", "least_change_taken_as_resolved": "4%"}, "mean coordination number": {"bar": "missed, with an error in a change of 13% (15% among films), against a bar of 10% and 69% for predicting no change", "least_change_taken_as_resolved": "17%"}}}, "atoms_in_the_cell": {"Al": 27, "N": 21, "O": 37, "Si": 14}, "density_g_per_cm3": 2.916, "youngs_modulus_gpa": 159.762, "mean_coordination": 4.098, "mean_bond_length_angstrom": 1.78, "formation_energy_ev_per_atom": -2.356, "bulk_modulus_gpa": 109.808, "shear_modulus_gpa": 63.523, "failures": [], "structure_from_the_learned_potential": {"cubic_cell_side_angstrom": 10.468, "positions_angstrom": {"Al": [[3.329, 0.322, 4.269], [8.579, 2.212, 7.603], [0.96, 1.747, 2.42], [7.735, 0.051, 9.089], [0.639, 3.777, 7.688], [10.166, 8.032, 1.995], [1.765, 2.869, 4.914], [5.135, 0.302, 7.009], [7.801, 6.997, 5.9], [10.109, 4.723, 4.768], [0.938, 6.853, 7.913], [1.845, 5.169, 2.901], [0.783, 7.792, 4.669], [5.155, 5.052, 2.92], [7.498, 4.333, 4.423], [2.352, 5.867, 5.88], [0.719, 0.963, 6.653], [8.608, 2.347, 2.908], [4.622, 2.986, 4.866], [7.664, 9.15, 0.855], [8.262, 9.978, 6.357], [3.594, 2.511, 1.765], [0.307, 1.352, 9.653], [6.359, 6.443, 0.165], [3.745, 8.161, 9.788], [2.957, 8.059, 2.526], [9.38, 4.994, 9.327]], "N": [[7.352, 2.488, 1.53], [8.524, 8.259, 6.981], [2.945, 4.055, 0.7], [3.555, 6.094, 2.39], [6.65, 0.105, 0.135], [7.788, 10.408, 4.655], [1.098, 5.819, 4.458], [4.97, 1.148, 5.149], [9.923, 1.124, 3.2], [8.459, 4.796, 0.484], [9.17, 6.618, 2.536], [9.152, 4.042, 3.277], [1.675, 7.651, 6.284], [9.778, 6.606, 8.648], [5.675, 4.888, 1.013], [4.897, 1.573, 8.4], [8.813, 9.249, 2.211], [0.764, 2.332, 0.694], [4.705, 1.583, 0.72], [6.901, 10.447, 7.495], [2.176, 8.072, 8.819]], "O": [[9.011, 1.3, 9.154], [1.569, 5.258, 7.352], [7.257, 2.494, 4.199], [4.495, 6.629, 10.217], [1.926, 1.141, 5.28], [7.182, 6.903, 9.238], [0.315, 7.837, 0.406], [0.363, 3.424, 5.828], [0.993, 2.073, 8.086], [3.732, 9.637, 6.798], [4.538, 3.37, 3.083], [6.775, 7.614, 1.488], [6.051, 0.516, 2.807], [1.558, 3.381, 3.236], [1.235, 7.968, 2.924], [2.707, 1.247, 2.751], [6.656, 3.415, 9.498], [0.67, 4.436, 9.504], [8.481, 8.981, 9.681], [2.795, 8.563, 0.792], [5.743, 4.369, 5.124], [10.103, 9.132, 4.606], [7.347, 7.727, 4.366], [7.004, 2.762, 7.065], [6.496, 6.278, 6.756], [8.592, 5.377, 5.436], [9.32, 3.795, 7.993], [6.795, 5.592, 3.239], [0.588, 5.038, 1.522], [4.486, 9.632, 9.442], [3.498, 9.175, 3.706], [3.151, 3.697, 5.466], [1.118, 9.963, 7.371], [9.425, 1.004, 6.566], [4.034, 6.181, 5.932], [4.946, 4.271, 7.642], [0.979, 10.303, 10.138]], "Si": [[5.825, 2.984, 8.156], [5.277, 5.353, 6.461], [1.399, 8.794, 10.251], [4.005, 5.367, 0.784], [6.525, 0.948, 4.316], [5.008, 0.638, 9.815], [9.159, 10.109, 3.651], [7.04, 3.801, 0.548], [8.488, 7.682, 8.571], [7.607, 7.108, 2.937], [6.236, 1.237, 1.375], [9.377, 5.078, 1.931], [2.33, 8.945, 7.216], [1.278, 3.883, 0.414]]}}, "structure_relaxed_by_dft": {"cubic_cell_side_angstrom": 10.456, "positions_angstrom": {"Al": [[3.326, 0.307, 4.279], [8.494, 2.164, 7.586], [0.964, 1.73, 2.424], [7.753, 0.054, 9.093], [0.619, 3.756, 7.688], [10.159, 8.033, 1.993], [1.756, 2.855, 4.913], [5.154, 0.331, 7.013], [7.788, 7.022, 5.866], [10.09, 4.722, 4.784], [0.94, 6.837, 7.905], [1.842, 5.153, 2.903], [0.796, 7.768, 4.664], [5.138, 5.04, 2.953], [7.491, 4.32, 4.425], [2.337, 5.838, 5.871], [0.727, 0.958, 6.665], [8.599, 2.343, 2.91], [4.622, 2.977, 4.86], [7.656, 9.14, 0.849], [8.266, 9.976, 6.365], [3.57, 2.504, 1.76], [0.324, 1.343, 9.652], [6.345, 6.424, 0.15], [3.762, 8.161, 9.776], [2.96, 8.035, 2.53], [9.342, 4.972, 9.299]], "N": [[7.345, 2.478, 1.534], [8.524, 8.255, 6.954], [2.937, 4.052, 0.693], [3.547, 6.081, 2.394], [6.643, 0.111, 0.133], [7.781, 10.38, 4.656], [1.085, 5.813, 4.456], [4.965, 1.142, 5.146], [9.921, 1.135, 3.236], [8.45, 4.772, 0.488], [9.147, 6.621, 2.513], [9.134, 4.044, 3.283], [1.681, 7.632, 6.283], [9.772, 6.583, 8.64], [5.663, 4.877, 1.021], [4.857, 1.611, 8.383], [8.827, 9.281, 2.181], [0.772, 2.32, 0.709], [4.696, 1.588, 0.72], [6.953, 0.12, 7.495], [2.191, 8.051, 8.811]], "O": [[9.028, 1.29, 9.16], [1.561, 5.234, 7.346], [7.243, 2.489, 4.202], [4.484, 6.617, 10.207], [1.926, 1.132, 5.286], [7.175, 6.867, 9.208], [0.332, 7.815, 0.41], [0.359, 3.418, 5.826], [1.016, 2.062, 8.09], [3.759, 9.622, 6.802], [4.524, 3.354, 3.079], [6.767, 7.604, 1.473], [6.057, 0.504, 2.806], [1.553, 3.369, 3.236], [1.241, 7.941, 2.915], [2.71, 1.228, 2.761], [6.627, 3.419, 9.489], [0.65, 4.41, 9.492], [8.456, 8.951, 9.662], [2.816, 8.543, 0.8], [5.725, 4.386, 5.092], [10.099, 9.096, 4.579], [7.305, 7.73, 4.327], [6.963, 2.851, 7.028], [6.461, 6.33, 6.714], [8.568, 5.39, 5.428], [9.286, 3.744, 7.992], [6.794, 5.568, 3.224], [0.589, 5.03, 1.527], [4.497, 9.635, 9.427], [3.492, 9.146, 3.722], [3.149, 3.681, 5.462], [1.135, 9.944, 7.371], [9.426, 1.006, 6.554], [4.013, 6.177, 5.854], [4.918, 4.328, 7.637], [1.015, 10.287, 10.136]], "Si": [[5.788, 3.021, 8.139], [5.26, 5.378, 6.426], [1.418, 8.771, 10.243], [4.002, 5.356, 0.792], [6.518, 0.933, 4.322], [5.004, 0.665, 9.792], [9.156, 10.099, 3.648], [7.025, 3.791, 0.554], [8.488, 7.656, 8.536], [7.581, 7.076, 2.918], [6.221, 1.231, 1.377], [9.362, 5.074, 1.931], [2.346, 8.925, 7.205], [1.27, 3.874, 0.413]]}}, "run_times": ["melt and quench on the learned potential PET-MAD-S 1.6, 6 runs (99 to 101 atoms): 6,223 to 6,565 s each on 4 vCPUs (AMD EPYC).", "r²SCAN+rVV10 relaxation in VASP, 6 runs (99 to 101 atoms): 173 to 317 s each on 16 vCPUs (AMD EPYC, Intel Xeon).", "r²SCAN response to a field in VASP, 4 runs (99 atoms): 382 to 799 s each on 16 vCPUs (AMD EPYC, Intel Xeon).", "r²SCAN+rVV10 force constants in VASP, 4 runs (99 atoms): 399 to 641 s each on 16 vCPUs (AMD EPYC, Intel Xeon).", "r²SCAN+rVV10 elastic constants in VASP, 6 runs (99 to 101 atoms): 480 to 762 s each on 16 vCPUs (AMD EPYC, Intel Xeon).", "HSE06 levels in VASP, 4 runs (99 atoms): 69 to 104 s each on 16 vCPUs (Intel Xeon).", "r²SCAN optical spectrum in VASP, 4 runs (99 atoms): 337 to 701 s each on 16 vCPUs (AMD EPYC, Intel Xeon)."]}